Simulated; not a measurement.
{"formula": "Ra2BiFeO6", "space_group": "Fm-3m", "property": "band gap", "method": {"name": "HSE06, without phonons or spin–orbit coupling, but for the values that name the coupling", "program": "dft", "known_error": "In our tests on 44 magnetic insulators of 3d metals, HSE06 missed the measured gap, mostly an edge of absorption, by 0.7 eV on average, and was usually too wide."}, "notes": ["Whether the gap is direct is judged in the zone of the magnetic cell, which is twice as large as the crystal's primitive cell and folds its bands.", "HSE06 can hold up moments and open a false gap in a compound that is really a metal, as many with one d electron or a mixed valence are.", "That is with the moments along c, and is only an estimate, since a magnet's band edges may be other states in the two methods.", "The remaining notes are on the crystal's structure and ground state.", "Nearly all the compounds of Ra from which the hull is built are copies of like elements' compounds, so a missing competing phase is likelier than usual.", "r²SCAN+U can choose the wrong magnetic order, or give one to a crystal that really has none."], "caution": "The crystal's structure or ground state is in some doubt; see the notes after the results.", "structure": {"cell": {"a": 8.372}, "sites": [["Ra", "8c", 0.25, 0.25, 0.25], ["Bi", "4a", 0, 0, 0], ["Fe", "4b", 0.5, 0.5, 0.5], ["O", "24e", 0.2552, 0, 0]], "relaxed_in": "r²SCAN+U (U = 2.5 eV on Fe)", "starting_structure": "a guess, made by putting other elements into another crystal's structure, with its cell estimated from like compounds, by learned potentials and a fit to DFT's volumes"}, "values": {"band_gap_eV": 0.89, "gap_type": "direct", "least_direct_gap_eV": 0.89, "band_gap_with_spin_orbit_eV": 0.92, "sizes_of_the_largest_moments_within_atomic_spheres_μB": {"Fe": 4.0}}, "ground_state": {"method": "r²SCAN+U", "program": "dft", "energy_above_hull_meV_per_atom": 0, "band_gap_eV": 0.24, "band_gap_with_spin_orbit_eV": 0.27, "magnetic_order": "antiferromagnetic"}, "notes_on_the_results": {"notes": ["The gap with spin–orbit coupling is HSE06's, plus the 0.03 eV that the coupling adds to the gap in r²SCAN+U on this structure.", "The coupling changes the ground state's gap by at most a third, and on average narrows its direct gaps by under a third of the least one, so the bands are taken not to be inverted by it.", "The remaining notes are on the crystal's structure and ground state.", "In its magnetic order, a distortion strains the crystal by up to 0.2%, which is averaged out in the structure that is given."]}, "run_times": {"this_property": ["HSE06 single point with band energies, 3 runs (20 atoms, 18 k-points, spin-polarised): from 17 s (bands at 3 k-points) to 30 s (bands at 5 k-points) on 32 vCPUs (Intel Xeon), summing to 74 s.", "PBEsol+U single point, 2 runs (20 atoms, 8 k-points, spin-polarised): 11 to 12 s each on 4 vCPUs (Intel Xeon).", "PBEsol+U search for the lowest filling of the orbitals (20 atoms, 8 k-points, spin-polarised, light settings): 8 s on 4 vCPUs (Intel Xeon).", "Together these used 42 vCPU-minutes."]}}